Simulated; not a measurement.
{"formula": "Cs3RbOs2O8", "space_group": "P-3m1", "property": "magnetic ground state among collinear orders", "method": {"name": "r²SCAN", "program": "dft", "known_error": "On insulators without a U in our tests, it told rightly whether a magnet has a net moment or is an antiferromagnet in 124 of 135, missed measured ordered moments by 0.4 μB on average, and gave an order to 9 of 22 that really have none. Its competing phases and elements may have used any of our builds. Put on one zero, their energies agreed within 0.13 meV per atom in nine of ten, but about one magnetic run in fifty ended in another state."}, "notes": ["The moments are spins alone, and a site's is that within a sphere whose radius is about 0.4 of its atom's shortest bond. That holds only a third to three quarters of a 4d or 5d ion's spin.", "A label such as O1 counts that element's sites, in the structure's order.", "The values with spin–orbit coupling rest on a further run, with no atom moved and the spins started along c. All the others leave it out.", "With spin–orbit coupling a gap in r²SCAN is usually too narrow, so it needn't be nearer the real one than the gap without.", "The magnetic orders were compared without spin–orbit coupling, which is strong on Os, and can change which is lowest."], "caution": "Some of these results are doubtful; see the notes after them.", "structure": {"cell": {"a": 6.521, "c": 8.503}, "sites": [["Cs", "1a", 0, 0, 0], ["Cs", "2d", "1/3", "2/3", 0.3429], ["Rb", "1b", 0, 0, 0.5], ["Os", "2d", "1/3", "2/3", 0.7967], ["O", "2d", "1/3", "2/3", 1.0046], ["O", "6i", 0.187, 0.813, 0.7123]], "relaxed_in": "r²SCAN", "starting_structure": "a calculated one from the Alexandria database"}, "values": {"magnetic_order": "antiferromagnetic", "kind_of_order_is_decided_in_this_method": true, "net_moment_μB_per_formula_unit": 0.0, "site_moments_μB": {"Os": [0.66, -0.66], "O1": [0.15, -0.15], "O2": [0.18, -0.18]}, "with_spin_orbit": {"sizes_of_spin_moments_μB": {"Os": 0.64, "O": 0.17}}, "without_it_on_the_same_k_points": {"sizes_of_spin_moments_μB": {"Os": 0.66, "O": 0.17}}, "list_of_orders": [{"order": "the ground state's order (spins opposed in 2/3 of the Os–Os pairs at 5.11 Å and 1/3 at 6.30 Å)", "energy_meV_per_magnetic_atom": -2.8}, {"order": "spins opposed in 1/3 of the Os–Os pairs at 5.11 Å and 2/3 at 6.30 Å", "energy_meV_per_magnetic_atom": -2.7}, {"order": "spins opposed in 2/3 of the Os–Os pairs at 5.11 Å and 2/3 at 6.30 Å", "energy_meV_per_magnetic_atom": -2.7}, {"order": "spins opposed in 1/3 of the Os–Os pairs at 5.11 Å and 1/3 at 6.30 Å", "energy_meV_per_magnetic_atom": -2.5}, {"order": "spins opposed in all of the Os–Os pairs at 5.11 Å and all at 6.30 Å", "energy_meV_per_magnetic_atom": -1.4}, {"order": "parallel spins", "energy_meV_per_magnetic_atom": 0}]}, "ground_state": {"method": "r²SCAN", "program": "dft", "energy_above_hull_meV_per_atom": 27}, "notes_on_the_results": {"notes": ["By their coarse meshes of k-points, the list's energies can be several meV off.", "Spins are opposed in 2/3 of the Os–Os pairs at 5.11 Å and in 1/3 at 6.30 Å. The spins form (101) layers 1.2 to 3.5 Å apart, two up and two down.", "This is the lowest state found from nine collinear starts. The list's distances and energies, per Os, are from rougher runs with fewer k-points, on the structure relaxed from parallel spins. With the full k-points, and relaxed only where that promised a gain, this state lies 2.7 meV per Os below parallel spins. Relaxing this order promised next to no gain, so its structure is the one to which the parallel start relaxed. The list leaves out further states, from −1.0 up.", "Without a U, the gap in r²SCAN of a compound with moments on an open d shell can be several times too narrow."]}}